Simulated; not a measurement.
{"formula": "ScZr12Zn3", "space_group": "P4/mmm", "property": "electric field gradients and quadrupole couplings", "method": {"name": "r²SCAN", "program": "dft", "known_error": "In our tests on 74 crystals, 83 quadrupole couplings of various elements lay typically 10% from the measured ones, and within 25% four times in five, though small ones can be far off."}, "notes": ["The gradients are for atoms at rest. Vzz is the tensor's principal value of largest size. A coupling is the size of eQVzz/h, for the isotope's tabulated quadrupole moment Q (Stone, IAEA, INDC(NDS)-0833, 2021). A site's number counts its element's sites in the structure's order."], "structure": {"cell": {"a": 4.391, "c": 17.603}, "sites": [["Sc", "1a", 0, 0, 0], ["Zr", "1c", 0.5, 0.5, 0], ["Zr", "1d", 0.5, 0.5, 0.5], ["Zr", "2h", 0.5, 0.5, 0.2576], ["Zr", "4i", 0, 0.5, 0.1322], ["Zr", "4i", 0, 0.5, 0.378], ["Zn", "1b", 0, 0, 0.5], ["Zn", "2g", 0, 0, 0.2567]], "relaxed_in": "r²SCAN", "starting_structure": "a calculated one from the Alexandria database"}, "values": {"sites": {"Sc": {"Vzz_1e21_V_per_m2": -1.07, "asymmetry": 0.0, "Vzz_axis": "along c", "isotope": "45Sc", "quadrupole_coupling_size_MHz": 5.69, "highest_NQR_line_MHz": 1.22}, "Zr1": {"Vzz_1e21_V_per_m2": -1.39, "asymmetry": 0.0, "isotope": "91Zr", "quadrupole_coupling_size_MHz": 5.92, "highest_NQR_line_MHz": 1.78}, "Zr2": {"Vzz_1e21_V_per_m2": 2.78, "asymmetry": 0.0, "isotope": "91Zr", "quadrupole_coupling_size_MHz": 11.8, "highest_NQR_line_MHz": 3.55}, "Zr3": {"Vzz_1e21_V_per_m2": 3.85, "asymmetry": 0.0, "isotope": "91Zr", "quadrupole_coupling_size_MHz": 16.4, "highest_NQR_line_MHz": 4.91}, "Zr4": {"Vzz_1e21_V_per_m2": 2.35, "asymmetry": 0.52, "isotope": "91Zr", "quadrupole_coupling_size_MHz": 10.0, "highest_NQR_line_MHz": 2.87}, "Zr5": {"Vzz_1e21_V_per_m2": 3.83, "asymmetry": 0.17, "isotope": "91Zr", "quadrupole_coupling_size_MHz": 16.3, "highest_NQR_line_MHz": 4.87}, "Zn1": {"Vzz_1e21_V_per_m2": -0.49, "asymmetry": 0.0, "isotope": "67Zn", "quadrupole_coupling_size_MHz": 1.44, "highest_NQR_line_MHz": 0.432}, "Zn2": {"Vzz_1e21_V_per_m2": 0.58, "asymmetry": 0.0, "isotope": "67Zn", "quadrupole_coupling_size_MHz": 1.72, "highest_NQR_line_MHz": 0.515}}}, "ground_state": {"method": "r²SCAN", "program": "dft", "energy_above_hull_meV_per_atom": 61, "magnetic_order": "none"}, "notes_on_the_results": {"notes": ["At Zr1, Zr2, Zr3, Zr4, Zr5, Zn1 and Zn2, a coarser mesh of k-points may change the gradient by up to a quarter, or by 0.04 × 10²¹ V/m² where it is small."]}, "run_times": {"this_property": ["r²SCAN single point with electric field gradients (16 atoms, 600 k-points): 28 s on 16 vCPUs (Intel Xeon).", "r²SCAN single point with electric field gradients (16 atoms, 256 k-points): 60 s on 4 vCPUs (Intel Xeon).", "Together these used 11 vCPU-minutes."]}}